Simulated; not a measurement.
{"formula": "Cu3P", "space_group": "P-3m1", "property": "optical response and colour of a metal", "method": {"name": "r²SCAN", "program": "dft", "known_error": "In our tests on 21 metals, its reflectance near 633 nm missed the measured one by 4 percentage points in the median, but by 19 to 28 in copper, TiN and AuAl₂, and in an earlier test by 38 in VN."}, "notes": ["The spectrum is that of independent particles, without local fields or spin–orbit coupling. The free electrons' damping isn't calculated, but taken as 0.1 eV. The transitions between bands are smeared by 0.1 eV, and their lifetimes, which would smooth peaks and dips, are left out.", "A reflectance is a flat surface's at normal incidence, and the colour is that of its mirror reflection in daylight. They and ε are means over polarisations. The film is free-standing and has that mean ε, and the sunlight is AM1.5G. The sphere is far smaller than the wavelength, and a value for a range is a mean over photon energy. The dip is the lowest clear local minimum from 390 to 750 nm, and its place is only rough.", "r²SCAN puts the filled d bands of Cu too high, so any transitions from them begin too low, in a true metal by some tenths of an eV.", "The lowest plasmon is taken as the first energy at which ε₁ rises through zero with an ε₂ under 2, or under 5 if that zero is sharp. The strongest peak of energy loss can lie far higher. Over 8 eV ε₁ often grazes zero, so the plasmon can be many eV wide, and another zero could have counted. Its energy hasn't been tested against measurement.", "The remaining notes are on the crystal's structure and ground state.", "A real form can lie above another if it is made at high pressure or temperature. DFT can also misrank two forms, as r²SCAN puts rutile above anatase, and hcp Co above bcc."], "caution": "The crystal's structure or ground state is in some doubt; see the notes after the results.", "structure": {"cell": {"a": 4.023, "c": 7.107}, "sites": [["Cu", "2c", 0, 0, 0.2092], ["Cu", "2d", "1/3", "2/3", 0.0575], ["Cu", "2d", "1/3", "2/3", 0.4082], ["P", "2d", "1/3", "2/3", 0.7336]], "relaxed_in": "r²SCAN", "starting_structure": "a calculated one from the Materials Project"}, "values": {"unscreened_plasma_energy_of_free_electrons_eV": 3.01, "least_unscreened_plasma_energy_over_polarisations_eV": 2.53, "polarisation_of_plasmon_and_onset": "across c", "lowest_plasmon_eV": 16.89, "interband_onset_eV": null, "reflectance_percent": {"450 nm": 47, "550 nm": 53, "633 nm": 57, "650 nm": 57}, "permittivity_at_633_nm": {"ε1": 2.2, "ε2": 26}, "dip_in_reflectance": {"wavelength_nm": 400, "reflectance_percent": 41}, "interband_ε2": {"0.5 eV": 24, "0.75 eV": 11, "1 eV": 12, "1.25 eV": 13, "1.5 eV": 28, "2 eV": 24, "3 eV": 12, "5 eV": 7.3}, "colour_CIELAB": {"L*": 78, "a*": 0, "b*": 6, "C*": 6}, "sunlight_absorbed_by_an_opaque_piece_percent": 49, "daylight_through_a_10_nm_film_percent": 21, "width_of_hyperbolic_range_eV": 0.0, "absorption_of_a_small_sphere_in_water_um2_per_um3": {"400 to 700 nm": 14, "700 to 1350 nm": 2.9}, "mean_interband_ε2_from_800_to_2500_nm": 16}, "ground_state": {"method": "r²SCAN", "program": "dft", "energy_above_hull_meV_per_atom": 83, "magnetic_order": "none"}, "notes_on_the_results": {"notes": ["The DFT code found the electrons' ground state again for the spectrum, with its own PAW datasets, at the structure that an earlier build had relaxed. The spectrum's ε₁ includes, at each photon energy, the part from the empty bands above those that are summed, and from the atoms' cores where their datasets allow that.", "The free electrons' plasma energy is 3.01 eV (3.2 across c and 2.5 along c). The plasmon is given for light polarised across c, where the crystal conducts best. That polarisation's ε₁ first rises through zero at 0.73 eV, but with an ε₂ of 16 that is too damped to count as a plasmon. The lowest zero that is sharp, or has little loss, is the plasmon at 16.89 eV.", "Up to 8 eV, the mean ε₂ of the transitions between bands has local peaks of 33 at 1.7 eV, 16 at 3.5 eV and 8.5 at 7.2 eV. For light polarised across c, the ε₂ of the transitions between bands is already over 1 at 0.3 eV, the lowest energy that is looked at, so no onset is given. A clear window, in which it stays under 1 just above the plasmon, is looked for only where the plasmon lies under 5 eV.", "At 633 nm, depending on the polarisation, it reflects 56% across c and 58% along c, a contrast of 2 points.", "The absorption of a small sphere of it in water has no strong, clear peak between 0.5 and 5 eV, but rises to 69 μm² per μm³ by 5 eV. The sphere's plasmon needs ε₁ near −3.5 and a small ε₂.", "From 3.57 eV to 3.97 eV, ε₁ is negative for one polarisation and positive for another, and that is the widest of several such stretches. But to count as hyperbolic it has to be larger in size than ε₂ in both, and no such range is 0.05 eV wide. Within that stretch it comes nearest at 3.74 eV, where ε is −1.8 + 14i across c and 2.1 + 16i along c.", "The remaining notes are on the crystal's structure and ground state.", "Another structure of this formula, one built by analogy with a form of Cu₃As, in space group I-43d, lies 72 meV per atom below the crystal."]}, "run_times": {"this_property": ["r²SCAN single point with independent-particle optics (8 atoms, 726 k-points, 34 empty bands, k·p interpolation between the k-points): 20 s on 16 vCPUs (Intel Xeon)."]}}